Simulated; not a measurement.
{"formula": "TcI3Br", "space_group": "P2_1/m", "property": "refractive index and optical absorption", "method": {"name": "r²SCAN+rVV10 by independent particles, moved to HSE06's gap, without excitons, local fields, phonons or spin–orbit coupling", "program": "dft", "known_error": "We have no test on magnets, and in our tests on 54 other crystals with direct gaps over 1.2 eV, it missed the refractive index measured below the gap by 3% on average."}, "notes": ["Spin–orbit coupling, which is left out, may change the gap and this spectrum.", "The onsets share the error of HSE06's gap. In our one test on a magnet of a 4d or 5d metal HSE06's gap was about 2 eV wider than the measured one, and in 44 magnetic insulators of 3d metals it missed by 0.7 eV on average.", "The remaining notes are on the crystal's structure and ground state.", "A non-collinear magnetic order, of which none was calculated, may be lower.", "Without a U, the gap in r²SCAN+rVV10 of a compound with moments on an open d shell can be several times too narrow.", "With spin–orbit coupling a gap in r²SCAN+rVV10 is usually too narrow, so it needn't be nearer the real one than the gap without.", "r²SCAN+rVV10 can choose the wrong magnetic order, or give one to a crystal that really has none."], "caution": "The crystal's structure or ground state is in some doubt; see the notes after the results.", "values": {"refractive_index_at_long_wavelengths": 3.02, "electronic_permittivity": 9.12, "refractive_index_at_589_nm": 3.58, "refractive_index_at_589_nm_by_polarisation": {"at 37° from a": 3.48, "at 40° from b": 3.53, "at 50° from b": 3.8}, "birefringence_at_long_wavelengths": 0.334, "birefringence_at_589_nm": 0.324, "abbe_number": null, "onset_of_direct_absorption_at_1_per_μm_eV": 1.25, "onset_above_band_gap_eV": 0.11, "onset_of_direct_absorption_at_10_per_μm_eV": 1.82, "direct_absorption_at_589_nm_per_μm": 35, "efficiency_of_an_ideal_solar_cell_0.5_μm_thick_by_direct_absorption_percent": 29.5}, "structure": {"cell": {"a": 6.465, "b": 7.794, "c": 6.674, "beta": 96.24}, "sites": [["Tc", "2e", 0.0017, 0.25, 0.0014], ["I", "2e", 0.2977, 0.25, 0.3135], ["I", "4f", 0.2121, -0.0001, 0.8137], ["Br", "2e", 0.727, 0.25, 0.711]], "relaxed_in": "r²SCAN+rVV10", "starting_structure": "a calculated one from the Alexandria database"}, "ground_state": {"method": "r²SCAN+rVV10", "program": "dft", "energy_above_hull_meV_per_atom": 38, "magnetic_order": "antiferromagnetic"}, "notes_on_the_results": {"notes": ["Every transition is moved up by 0.59 eV, which makes the least direct gap 1.14 eV, as in HSE06. That is also its band gap.", "The transition across r²SCAN+rVV10's least direct gap is forbidden or nearly so: its Kane energy 2|p|²/m is under 0.01 eV. The first transition at that point whose mean Kane energy is 1 eV or more lies 1.71 eV higher.", "Some polarisation reaches 1 per μm at 1.23 eV, and at 1.36 eV all of them do, a spread of 0.12 eV. The first polarisation lies at 22° from b and the last at 12° from c, 84° apart.", "Up to 8 eV, the mean ε₂, smoothed by 0.1 eV, has a peak of 12 at 2.2 eV.", "Light of 589 nm lies above the direct gap, so the index there is the real part of a complex one, which we haven't tested and which can change fast with the wavelength. The mean index doesn't rise from 656 nm to 486, where it is 4.10 and 2.74, so it has no Abbe number.", "Sunlight (AM1.5G) offers 43.0 mA/cm² above the band gap of 1.14 eV, of which a film 500 nm thick on a mirror, with no reflection at its front, absorbs 38.1. With only the radiative loss of a perfect absorber with that gap, a film's efficiency would be 29.5%. That is as uncertain as the absorption near the edge.", "The shift exceeds the gap that it corrects, so the strength of the absorption near the edge is uncertain. Where that absorption is strong, the index is uncertain too, even at long wavelengths. In a magnet one shift for all transitions is crude, and those within an ion's own shell, which colour many such crystals, are missing. Its magnetic order, with its orbitals, has less symmetry than the given structure, and so adds to any difference between polarisations. Domains, or warmth, would average that part out. Local fields would lower the index and the absorption most for light polarised perpendicular to its chains. If p, d or f levels of I form a band edge, spin–orbit coupling mixes them, which can brighten a weak or forbidden transition, though not one that parity forbids, and can shrink the spread between polarisations.", "The remaining notes are on the crystal's structure and ground state.", "In its magnetic order, a distortion strains the crystal by up to 0.6% and shifts atoms by up to 0.06 Å, which is averaged out in the structure that is given.", "The ground state's band edges weren't searched for again with spin–orbit coupling, so its gap with that may be too wide."]}, "run_times": {"this_property": ["HSE06 single point with band energies (20 atoms, 12 k-points, bands at 7 k-points, spin-polarised): 88 s on 32 vCPUs (Intel Xeon).", "r²SCAN+rVV10 single point with independent-particle optics (20 atoms, 144 k-points, 36-point k-mesh for the optics, 281 bands, k·p interpolation between the k-points, spin-polarised): 4.5 min on 16 vCPUs (Intel Xeon).", "r²SCAN+rVV10 single point with independent-particle optics (20 atoms, 144 k-points, 1 k-point for the optics, 53 empty bands, spin-polarised): 9.3 min on 16 vCPUs (Intel Xeon).", "Together these used 4.5 vCPU-hours."]}}